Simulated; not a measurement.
{"formula": "Mg8Ag2Al", "space_group": "Imm2", "property": "orbital make-up of the electronic states", "method": {"name": "r²SCAN, with Löwdin's projections of the states", "program": "our DFT code", "known_error": "In our tests on 61 crystals, our DFT code and VASP agreed within 0.05 eV on a centre and 1 point on a share nine times in ten, but another choice of orbitals often changes a share by 10 to 60% of itself, and typically moves a centre by 0.1 eV, or by 0.3 for an early metal's d and 0.7 for a metal's p."}, "notes": ["Our DFT code projects the states on free atoms' orbitals, made orthogonal by Löwdin's method, and our own script averages over energy, so counts and shares are approximate.", "A shell's centre is the mean energy of the middle 80% of its filled states, over all its element's atoms, and its marks are the means around their 10% and 90% points. Its count includes its share of the bonds, so a formally empty shell has one too.", "Energies are from the Fermi level, and states are counted down to −12 eV, or −17 for Al 3p. A shell may have gaps between its marks, so its centre is a mean and needn't be a level. Weight in a distant band can pull a mark far out, and the centre too.", "Densities of states are of both spins, and are converged to about 5%, except beside narrow peaks and in dips. Those at the Fermi level are averaged over about 0.1 eV, so beside a steep edge they take in its tail."], "caution": "Some of these results are doubtful; see the notes after them.", "structure": {"cell": {"a": 4.679, "b": 14.099, "c": 6.856}, "sites": [["Mg", "2a", 0, 0, 0], ["Mg", "2b", 0, 0.5, 0.1994], ["Mg", "4d", 0, 0.1626, 0.6738], ["Mg", "4d", 0, 0.2031, 0.1394], ["Mg", "4d", 0, 0.3843, 0.8362], ["Ag", "4d", 0, 0.3417, 0.4351], ["Al", "2a", 0, 0, 0.4171]], "relaxed_in": "r²SCAN", "starting_structure": "a calculated one from the Alexandria database"}, "values": {"filled_shells": {"Ag 4d": {"electrons_per_atom": 9.9, "centre_eV": -5.51, "lower_mark_eV": -5.8, "upper_mark_eV": -5.1}, "Al 3p": {"electrons_per_atom": 3.9, "centre_eV": -2.46, "lower_mark_eV": -5.1, "upper_mark_eV": -0.7}}, "states_at_the_fermi_level_per_eV_per_atom": 0.31, "mean_states_per_eV_per_atom_in_ranges_from_the_fermi_level": {"−1.5 to 0 eV": 0.34, "−0.3 to 0 eV": 0.29, "0 to 0.3 eV": 0.32, "0 to 1.5 eV": 0.36}, "shares_at_the_fermi_level_percent": {"Al 3p": 15, "Ag 4d": 1, "the rest": 84}, "states_at_the_fermi_level_per_eV_per_atom_of_its_element": {"Ag 4d": 0.02, "Al 3p": 0.5}}, "ground_state": {"method": "r²SCAN", "program": "our DFT code", "energy_above_hull_meV_per_atom": 44, "magnetic_order": "none"}, "notes_on_the_results": {"notes": ["Within 1.5 eV of the Fermi level the density of states, per eV and atom and averaged over about 0.1 eV, is highest (0.41) at −1.30 eV. Within 1.5 eV of the Fermi level it is lowest (0.29) at −0.35 eV.", "The rest of the states lies in shells that aren't named, such as most elements' outer s, or in no orbital, as between the atoms. At the Fermi level it is so large that the named shells are a poor description. Most metals' empty p shells aren't projected on, so their neighbours' counts and shares take in part of that weight."]}, "run_times": {"this_property": ["Our DFT code, r²SCAN single point with density of states (11 atoms, 8×8×8 k-mesh, 15×15×15 k-mesh for the density of states): 77 s on 16 vCPUs (AMD EPYC)."]}}